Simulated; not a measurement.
{"formula": "TlAuI3", "space_group": "C2/m", "property": "refractive index and optical absorption", "method": {"name": "r²SCAN+rVV10 by independent particles, moved to HSE06's gap, without excitons, local fields, phonons or spin–orbit coupling", "program": "dft", "known_error": "In our tests on 54 crystals with direct gaps over 1.2 eV, it missed the refractive index measured below the gap by 3% on average, while Abbe numbers were about a quarter too high, and absorption near the edge was often only half the measured."}, "notes": ["If p, d or f levels of Tl, Au and I form a band edge, spin–orbit coupling mixes them, which can shrink the spread between polarisations.", "In our tests on five halides of Tl or Pb, HSE06's gap with the coupling was 0.4 to 1.0 eV narrower than the measured one.", "Coordinates of k are in the reciprocal axes of the conventional cell."], "caution": "The crystal's structure or ground state is in some doubt; see the notes after the results.", "values": {"refractive_index_at_long_wavelengths": 3.09, "electronic_permittivity": 9.77, "refractive_index_at_589_nm": 2.29, "refractive_index_at_589_nm_by_polarisation": {"along b": 2.08, "at 6° from c": 2.19, "nearly perpendicular to the bc plane": 2.58}, "birefringence_at_long_wavelengths": 1.143, "birefringence_at_589_nm": 0.498, "abbe_number": null, "onset_of_direct_absorption_at_1_per_μm_eV": 1.0, "onset_above_band_gap_eV": 0.03, "onset_of_direct_absorption_at_10_per_μm_eV": 1.26, "direct_absorption_at_589_nm_per_μm": 29, "efficiency_of_an_ideal_solar_cell_0.5_μm_thick_by_direct_absorption_percent": 30.1}, "structure": {"cell": {"a": 12.472, "b": 7.799, "c": 8.568, "beta": 115.45}, "sites": [["Tl", "4i", 0.2013, 0, 0.7054], ["Au", "2a", 0, 0, 0], ["Au", "2d", 0, 0.5, 0.5], ["I", "4i", 0.2306, 0, 0.1245], ["I", "8j", 0.0525, 0.2603, 0.3207]], "relaxed_in": "r²SCAN+rVV10", "starting_structure": "a calculated one from the Alexandria database"}, "ground_state": {"method": "r²SCAN+rVV10", "program": "dft", "energy_above_hull_meV_per_atom": 13, "magnetic_order": "none"}, "notes_on_the_results": {"notes": ["Every transition is moved up by 0.30 eV, which makes the least direct gap 1.00 eV, as in HSE06. The band gap in HSE06 is 0.97 eV, and without phonons nothing is absorbed between the two.", "The transition across r²SCAN+rVV10's least direct gap, at a point near k = (0, 0.53, 0), is allowed: its Kane energy 2|p|²/m is 1.85 eV, as a mean over polarisations.", "Some polarisation reaches 1 per μm at 1.00 eV, and at 1.27 eV all of them do, a spread of 0.27 eV. The first polarisation lies at 6° from c and the last nearly perpendicular to the bc plane, 90° apart.", "Up to 8 eV, the mean ε₂, smoothed by 0.1 eV, has peaks of 12 at 1.7 eV and 11 at 5.1 eV.", "Light of 589 nm lies above the direct gap, so the index there is the real part of a complex one, which we haven't tested and which can change fast with the wavelength. The mean index doesn't rise from 656 nm to 486, where it is 2.35 and 1.82, so it has no Abbe number.", "The mean indices, the absorption, its onsets and the efficiency are from n and k averaged over the three principal polarisations, whose permittivities are the eigenvalues of the complex tensor. The electronic permittivity is the mean of those eigenvalues in the static limit, and so needn't be the mean index squared. At 589 nm the three polarisations have indices of 2.08, 2.31 and 2.48, and coefficients 4πk/λ of 49, 35 and 5.0 per μm. The principal polarisations aren't all linear here, so their indices differ from those of linear ones, which give the birefringence. The onsets that are given for single polarisations are for linear ones, which needn't be these. Where the polarisations differ much, a real film or powder can be far from their mean, depending on its grains' size and orientation. Strong transitions at lower photon energies push at least one polarisation's ε₁ near or below zero there. Local fields and those transitions' lifetimes would move and weaken that resonance, so the values at this wavelength are only rough.", "Sunlight (AM1.5G) offers 49.8 mA/cm² above the band gap of 0.97 eV, of which a film 500 nm thick on a mirror, with no reflection at its front, absorbs 47.8. With only the radiative loss of a perfect absorber with that gap, a film's efficiency would be 30.1%.", "Spin–orbit coupling, which is left out, narrows the band gap by 0.08 eV, but hardly changes the least direct one.", "The onsets share the error of HSE06's gap. In our tests on 27 semiconductors to which it gave under 1 eV, HSE06 missed the measured gap by 0.2 eV on average.", "The remaining notes are on the crystal's structure and ground state.", "The crystal lies 13 meV per atom above another structure of this formula, one built by analogy with a form of KAuI₃, in space group P2_1/c.", "In our tests on compounds of Rh, Ir, Pd, Pt or Au with oxygen or a halogen, so narrow a gap in r²SCAN+rVV10 was typically 45 to 65% narrower than HSE06's, which may itself be too wide."]}, "run_times": {"this_property": ["HSE06 single point with band energies (10 atoms, 48 k-points, bands at 7 k-points): 52 s on 16 vCPUs (AMD EPYC).", "r²SCAN+rVV10 single point with independent-particle optics (10 atoms, 96 k-points, 48-point k-mesh for the optics, 147 bands, k·p interpolation between the k-points): 2.5 min on 4 vCPUs (Intel Xeon).", "r²SCAN+rVV10 single point with independent-particle optics (10 atoms, 96 k-points, 1 k-point for the optics, 18 empty bands): 12 s on 16 vCPUs (Intel Xeon).", "Together these used 27 vCPU-minutes."]}}